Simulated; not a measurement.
{"formula": "BaIr3Zn2", "space_group": "P6/mmm", "property": "magnetic moments under pressure", "method": {"name": "r²SCAN, from cells of slightly less and more volume with the shape and atoms relaxed, at 0 K", "program": "dft", "known_error": "In our tests of r²SCAN on three strongly magnetic metals, the net moment's fall with pressure was within 12% of the measured one in two of them, but three times too small in YFe₂, and in 29 crystals whose d ln m/d ln V was 1 or more, another meta-GGA found no magnetic order in half, and typically differed by a factor of two in the rest."}, "notes": ["The values leave out spin–orbit coupling."], "caution": "The crystal's structure or ground state is in some doubt; see the notes after the results.", "structure": {"cell": {"a": 5.549, "c": 4.071}, "sites": [["Ba", "1a", 0, 0, 0], ["Ir", "3g", 0.5, 0, 0.5], ["Zn", "2c", "1/3", "2/3", 0]], "relaxed_in": "r²SCAN", "starting_structure": "a calculated one from the Alexandria database"}, "values": {"log_moment_slope_with_log_volume": 1.74, "hydrostatic_bulk_modulus_GPa": 149}, "ground_state": {"method": "r²SCAN", "program": "dft", "energy_above_hull_meV_per_atom": 86, "magnetic_order": "ferromagnetic"}, "notes_on_the_results": {"notes": ["With 2% less and more volume (steps of 0.02 in ln V), and the shape and atoms relaxed, in the same magnetic order, the pressure changes by +3.13 and −2.84 GPa, which is a bulk modulus of 149 GPa. Each 1% of volume changes a by 0.34% and c by 0.32%.", "The integral of the spin density's size, which is 0.16 μB per atom, changes by −3.56% when squeezed and by +3.40% when stretched, so d ln m/d ln V is 1.74. The net moment changes by −0.022 and +0.020 μB per formula unit.", "The remaining notes are on the crystal's structure and ground state.", "DFT often gives a metal weak moments that the real one lacks, so this one's may not be real.", "The moments vanish in a run with spin–orbit coupling, so the magnetic order that is given may exist only without it."]}, "run_times": {"this_property": ["r²SCAN relaxation in a fixed cell, 5 runs (6 atoms, 972 k-points, spin-polarised, 1 step): 6 to 25 s each on 16 vCPUs, summing to 83 s."]}}